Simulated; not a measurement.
{"formula": "Rb2BaSrBr6", "space_group": "P2_1/c", "property": "relaxed structure and formation energy", "method": {"name": "r²SCAN+rVV10", "program": "dft"}, "notes": ["A learned potential took the relaxation's first steps, and DFT finished it. No distortion of lower symmetry was looked for, except any that an order of spins or orbitals brings, so the crystal may be unstable against one.", "The hull is built from a list of measured and predicted phases of these elements, in the same method. Most of those were relaxed by a learned potential and then loosely by DFT, which in a few left the potential's cell as it was.", "A label such as Br1 counts that element's sites, in the structure's order.", "The formation energy is relative to bcc Rb, bcc Ba, fcc Sr (ferromagnetic in r²SCAN+rVV10, unlike the real metal; the moments lower that metal by about 8 meV per Sr atom) and solid Br₂.", "Our list of phases has no other structure of this formula, so none was compared.", "The gap of a halide in r²SCAN+rVV10 is typically 25 to 35% too narrow, by our tests."], "values": {"formation_energy_eV_per_atom": -2.253, "energy_above_hull_meV_per_atom": 50, "cohesive_energy_eV_per_atom": 3.73, "band_gap_eV": 5.16, "gap_is_direct": true, "least_direct_gap_eV": 5.16, "density_g_per_cm3": 3.7, "volume_Å3_per_atom": 39.33, "magnetic_order": "none", "dimensions_of_bonding": 3, "is_polar": false, "nearest_neighbours_Å": {"Sr–Br": 3.02, "Ba–Br": 3.17, "Rb–Br": 3.39}, "neighbours": {"Rb": "8 Br (6 at 3.39 to 3.65 and 2 at 4.10 to 4.13 Å) [1 more Br at 4.85 Å]", "Ba": "6 Br (2 at 3.17, 2 at 3.18 and 2 at 3.19 Å) [BaBr₆ octahedron]", "Sr": "6 Br (4 at 3.02 and 2 at 3.04 Å) [SrBr₆ octahedron]", "Br1": "1 Sr at 3.02 Å, 1 Ba at 3.17 Å and 2 Rb at 3.39 and 3.41 Å", "Br2": "1 Sr at 3.02 Å, 1 Ba at 3.18 Å and 3 Rb (1 at 3.42, 1 at 3.65 and 1 at 4.13 Å)", "Br3": "1 Sr at 3.04 Å, 1 Ba at 3.19 Å and 3 Rb (1 at 3.43, 1 at 3.64 and 1 at 4.10 Å)"}, "lowest_mixture_of_other_formulas": [{"formula": "Rb2BaBr4", "space_group": "I-42d", "share_of_atoms": 0.467, "formation_energy_eV_per_atom": -2.233, "structure_is_from": "the Materials Project"}, {"formula": "RbSr2Br5", "space_group": "P2_1/c", "share_of_atoms": 0.4, "formation_energy_eV_per_atom": -2.347, "structure_is_from": "the Materials Project"}, {"formula": "RbBa2Br5", "space_group": "P2_1/c", "share_of_atoms": 0.133, "formation_energy_eV_per_atom": -2.416, "structure_is_from": "the Materials Project"}], "energy_above_that_mixture_meV_per_atom": 50}, "structure": {"cell": {"a": 7.895, "b": 8.618, "c": 13.97, "beta": 124.15}, "sites": [["Rb", "4e", 0.2848, 0.0871, 0.7509], ["Ba", "2a", 0, 0, 0], ["Sr", "2d", 0.5, 0, 0.5], ["Br", "4e", 0.1271, 0.0471, 0.2576], ["Br", "4e", 0.2517, 0.6851, 0.0635], ["Br", "4e", 0.3921, 0.1984, 0.0661]], "relaxed_in": "r²SCAN+rVV10", "before_relaxation": {"source": "a calculated one from the Alexandria database", "space_group": "P2_1/c", "cell": {"a": 8.27, "b": 8.69, "c": 14.319, "beta": 124.91}, "sites": [["Rb", "4e", 0.277, 0.0721, 0.7504], ["Ba", "2a", 0, 0, 0], ["Sr", "2d", 0.5, 0, 0.5], ["Br", "4e", 0.1315, 0.0495, 0.258], ["Br", "4e", 0.2696, 0.6961, 0.0645], ["Br", "4e", 0.3772, 0.2086, 0.0674]]}}, "notes_on_the_results": {"notes": ["Through its 6 Br, Ba shares corners with 6 Sr. Through its 6 Br, Sr shares corners with 6 Ba. That count leaves out Rb.", "No moments survive from a start with parallel spins.", "The band gap is direct, at Γ."], "on_the_method": {"known_error": "On compounds with a large volume per atom in our tests, it missed measured formation enthalpies by 0.06 eV per atom and volumes by 1.7% on average. Its competing phases and elements may have used any of our builds. Put on one zero, their energies agreed within 0.13 meV per atom in nine of ten, but about one magnetic run in fifty ended in another state."}}, "run_times": {"relaxation_and_ground_state": ["The learned potential PET-MAD, first guess at the structure, which DFT may not use (20 atoms): 9 s on 4 vCPUs (Intel Xeon).", "r²SCAN+rVV10 single point (20 atoms, 12 k-points, spin-polarised): 10 s on 16 vCPUs (Intel Xeon).", "r²SCAN+rVV10 relaxation, 2 runs (20 atoms): 14 s (12 k-points, 6 steps) and 17 s (60 k-points, 2 steps) on 16 vCPUs (Intel Xeon).", "r²SCAN+rVV10 single point with band energies, 2 runs (20 atoms, 12 k-points): 14 s (bands at 5 k-points) and 39 s (bands at 55 k-points) on 16 vCPUs (Intel Xeon).", "Together these used 26 vCPU-minutes."]}}